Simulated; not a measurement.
{"formula": "Ca2Pt4InGe3", "space_group": "P-4m2", "property": "relaxed structure and formation energy", "method": {"name": "r²SCAN", "program": "our DFT code", "known_error": "On alloys and other crystals with few anions or none in our tests, it missed measured formation enthalpies by 0.05 eV per atom and volumes by 1.5% on average. Its competing phases and elements may have used any of our builds. Put on one zero, their energies agreed within 0.13 meV per atom in nine of ten, but about one magnetic run in fifty ended in another state."}, "notes": ["A learned potential took the relaxation's first steps, and DFT finished it. No distortion of lower symmetry was looked for, except any that an order of spins or orbitals brings, so the crystal may be unstable against one.", "The values with spin–orbit coupling rest on a further run, with no atom moved. All the others leave it out. In our tests on six compounds, our DFT code and VASP differed by 0.01 eV per atom on average in the coupling's effect on the formation energy.", "The hull is built from a list of measured and predicted phases of these elements, in the same method. Most of those were relaxed by a learned potential and then loosely by DFT, which in a few left the potential's cell as it was.", "In our tests the cohesive energies of 22 transition metals missed by 0.4 eV per atom on average, and a compound carries its elements' errors in proportion.", "The states at the Fermi level are averaged over about 0.1 eV.", "A label such as Pt1 counts that element's sites, in the structure's order.", "The formation energy is relative to fcc Ca, fcc Pt, tetragonal In and diamond Ge.", "Our list of phases has no other structure of this formula, so none was compared."], "structure": {"cell": {"a": 4.275, "c": 10.655}, "sites": [["Ca", "2g", 0, 0.5, 0.2421], ["Pt", "1a", 0, 0, 0], ["Pt", "1b", 0.5, 0.5, 0], ["Pt", "2g", 0, 0.5, 0.6472], ["In", "1c", 0.5, 0.5, 0.5], ["Ge", "1d", 0, 0, 0.5], ["Ge", "2g", 0, 0.5, 0.874]], "relaxed_in": "r²SCAN", "before_relaxation": {"source": "a calculated one from the Alexandria database", "space_group": "P-4m2", "cell": {"a": 4.29, "c": 10.844}, "sites": [["Ca", "2g", 0, 0.5, 0.2412], ["Pt", "1a", 0, 0, 0], ["Pt", "1b", 0.5, 0.5, 0], ["Pt", "2g", 0, 0.5, 0.6479], ["In", "1c", 0.5, 0.5, 0.5], ["Ge", "1d", 0, 0, 0.5], ["Ge", "2g", 0, 0.5, 0.873]]}}, "values": {"formation_energy_eV_per_atom": -0.821, "energy_above_hull_meV_per_atom": 29, "cohesive_energy_eV_per_atom": 4.91, "band_gap_eV": 0.0, "states_at_fermi_level_per_eV_per_atom": 0.44, "unenhanced_sommerfeld_coefficient_mJ_per_K2_per_mol_of_atoms": 1.03, "density_g_per_cm3": 10.18, "volume_Å3_per_atom": 19.47, "magnetic_order": "none", "formation_energy_with_spin_orbit_eV_per_atom": -0.798, "band_gap_with_spin_orbit_eV": 0.0, "states_at_fermi_level_with_spin_orbit_per_eV_per_atom": 0.45, "dimensions_of_bonding": 3, "is_polar": false, "nearest_neighbours_Å": {"Pt–Ge": 2.42, "Pt–In": 2.65, "Ca–Pt": 3.24}, "neighbours": {"Ca": "8 Pt (4 at 3.24 and 4 at 3.35 Å), 6 Ge (4 at 3.27 and 2 at 3.48 Å) and 2 In at 3.48 Å [1 more Ge at 3.92 Å]", "Pt1 and Pt2": "4 Ge at 2.52 Å, 4 Pt at 3.02 Å and 4 Ca at 3.35 Å", "Pt3": "3 Ge (1 at 2.42 and 2 at 2.65 Å), 2 In at 2.65 Å and 4 Ca at 3.24 Å", "In": "4 Pt at 2.65 Å, 4 Ge at 3.02 Å and 4 Ca at 3.48 Å [distorted cuboctahedron]", "Ge1": "4 Pt at 2.65 Å, 4 In at 3.02 Å and 4 Ca at 3.48 Å [distorted cuboctahedron]", "Ge2": "5 Pt (1 at 2.42 and 4 at 2.52 Å) and 4 Ca at 3.27 Å"}, "lowest_mixture_of_other_formulas": [{"formula": "Ca4Pt7Ge6", "space_group": "Im-3m", "share_of_atoms": 0.85, "formation_energy_eV_per_atom": -0.893, "structure_is_by_analogy": true}, {"formula": "PtIn2", "space_group": "Fm-3m", "share_of_atoms": 0.15, "formation_energy_eV_per_atom": -0.608, "structure_is_from": "the Materials Project"}], "energy_above_that_mixture_meV_per_atom": 29}, "notes_on_the_results": {"notes": ["No lower state came from starting with parallel or opposed spins."]}, "run_times": {"relaxation_and_ground_state": ["The learned potential PET-MAD, first guess at the structure, which DFT may not use (10 atoms): 11 s on 4 vCPUs (Intel Xeon).", "Our DFT code, r²SCAN single point, 9 runs (10 atoms): from 13 s (192 k-points, light settings) to 25 s (192 k-points, spin-polarised, light settings) on 4 vCPUs (AMD EPYC), summing to 3.0 min.", "Our DFT code, r²SCAN single point, 3 runs (20 atoms, spin-polarised, light settings): from 22 s (98 k-points) to 36 s (128 k-points) on 16 vCPUs (AMD EPYC), summing to 81 s.", "Our DFT code, r²SCAN relaxation (10 atoms, 196 k-points, 5 steps): 28 s on 4 vCPUs (AMD EPYC).", "Our DFT code, r²SCAN relaxation (10 atoms, 432 k-points, 5 steps): 19 s on 16 vCPUs (AMD EPYC).", "Our DFT code, r²SCAN single point with band energies (10 atoms, 256 k-points, bands at 115 k-points): 15 s on 16 vCPUs (AMD EPYC).", "Our DFT code, r²SCAN single point with density of states (10 atoms, 147 k-points, 1,176-point k-mesh for the density of states): 14 s on 16 vCPUs (AMD EPYC).", "Our DFT code, r²SCAN+SOC single point with density of states (10 atoms, 147 k-points, 1,176-point k-mesh for the density of states): 47 s on 16 vCPUs (AMD EPYC).", "Together these used 61 vCPU-minutes."]}}